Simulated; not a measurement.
{"formula": "Sr(OH)Cl", "space_group": "P6_3mc", "property": "electric field gradients and quadrupole couplings", "method": {"name": "r²SCAN", "program": "dft", "known_error": "In our tests on 74 crystals, 83 quadrupole couplings of various elements lay typically 10% from the measured ones, and within 25% four times in five, though small ones can be far off."}, "notes": ["The gradients are for atoms at rest. Vzz is the tensor's principal value of largest size. A coupling is the size of eQVzz/h, for the isotope's tabulated quadrupole moment Q (Stone, IAEA, INDC(NDS)-0833, 2021).", "Our tests had no ²H. Where water or a CH₃, NH₃ or NH₄ group turns, a measured coupling is an average, and can be far smaller.", "The remaining notes are on the crystal's structure and ground state.", "The gap in r²SCAN is typically 20 to 30% too narrow, by our tests."], "values": {"sites": {"Sr": {"Vzz_1e21_V_per_m2": 7.62, "asymmetry": 0.0, "isotope": "87Sr", "quadrupole_coupling_size_MHz": 56.2, "highest_NQR_line_MHz": 9.37}, "O": {"Vzz_1e21_V_per_m2": 12.7, "asymmetry": 0.0, "isotope": "17O", "quadrupole_coupling_size_MHz": 7.84, "highest_NQR_line_MHz": 2.35}, "H": {"Vzz_1e21_V_per_m2": 4.42, "asymmetry": 0.0, "isotope": "2H", "quadrupole_coupling_size_MHz": 0.305, "highest_NQR_line_MHz": 0.229}, "Cl": {"Vzz_1e21_V_per_m2": 1.23, "asymmetry": 0.0, "Vzz_axis": "along c (towards a neighbouring Sr)", "isotope": "35Cl", "quadrupole_coupling_size_MHz": 2.42, "highest_NQR_line_MHz": 1.21}}}, "structure": {"cell": {"a": 4.152, "c": 9.944}, "sites": [["Sr", "2b", "1/3", "2/3", 0], ["O", "2a", 0, 0, 0.066], ["H", "2a", 0, 0, 0.1631], ["Cl", "2b", "1/3", "2/3", 0.3124]], "relaxed_in": "r²SCAN", "starting_structure": "a calculated one from the Materials Project"}, "ground_state": {"method": "r²SCAN", "program": "dft", "energy_above_hull_meV_per_atom": 0, "magnetic_order": "none"}, "notes_on_the_results": {"notes": ["By Löwdin's projections, Cl's p orbital along the axis of Vzz holds 1.82 electrons, and the two across it 1.85 each on average. These counts move charge from anions to cations, so they compare only between sites with like neighbours, and to about 0.03 electron. In our tests an imbalance of under 0.2 electron followed the gradient poorly."]}, "run_times": {"this_property": ["r²SCAN single point with electric field gradients (8 atoms, 324 k-points): 6 s on 4 vCPUs (AMD EPYC).", "r²SCAN single point (8 atoms, 324 k-points): 7 s on 4 vCPUs (AMD EPYC).", "Together these used 52 vCPU-seconds."]}}